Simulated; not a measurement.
{"step": "hfac* → CHC(CF3)O* + CF3CO*", "abbreviations": {"hfac": "hexafluoroacetylacetonate, C5HO2F6"}, "face": "Ir(111)", "about": "Part of a network of reactions for the thermal atomic layer deposition of Ir on itself. The slab was cut from the crystal at rev-vdW-DF2's lattice (a = 3.859 Å), and is 11.1 Å thick, with its lowest 67% of atoms held. In rev-vdW-DF2's tests of this slab with Cl, CO and an adatom, a finer k-mesh than the energies' moved an energy of adsorption by up to 0.02 eV (1.0%), a wider cell (where the site was the same) by 0.05 eV (2.3%), and more held layers by 0.06 eV (2.9%), where the percentages are of those energies' mean size.", "method": "Plane-wave PAW DFT in our DFT code. rev-vdW-DF2 made the structures and vibrations, from starts that learned potentials proposed, and r²SCAN+rVV10, optB88-vdW and RPBE are single points on those structures. optB88-vdW is close kin to rev-vdW-DF2, so their agreement shows little, and RPBE has no dispersion, so it binds large fragments too weakly. A star marks what is adsorbed. Each fragment is alone in its cell on a clean face, where a film that grows is crowded and rough. Energies are electronic, with no zero-point energy unless they say so. The slab is Ir150, with its lowest 100 atoms held, in a cell of 1.61 nm² by 30 Å, with a dipole correction. Its k-mesh is 2×2 shifted for structures and 3×3 shifted for energies, which are extrapolated from a Gaussian smearing of 0.2 eV. Each energy had a search for lower electronic states. rev-vdW-DF2's also tested for a magnet, and the other methods have spin only where it found one. Wavenumbers are with the slab held still, so by the reduced mass the stretch of a bond to one of its atoms is too low, by up to about half where that atom is much the lighter. Reactants and products are each at their lowest found, and apart, from runs that aren't among those timed here. Atoms count as bonded within 1.22 times the sum of their covalent radii plus 0.1 Å, and hollows of different stacking aren't told apart.", "search": "The learned potential PET-MAD began 18 scans and 40 guesses with the bonds half made, and refined the lowest, which it also tried at 24 other places. Another learned potential climbed from 32 copies of the lowest tops. DFT tried 3 of the lowest paths, and a lower one may exist. Moves between sites and conformers are taken to be faster than the step. One calculator jumped between all these structures, which is the likely cause of any warning on its trajectory's energy.", "known_errors": ["Against 15 barriers of small molecules on Ru, Rh, Ir and NiAl, derived from measurements (three are those of functionals that match molecular beams, one of them RPBE), the mean absolute error was 0.41 eV (46% of the mean size) in rev-vdW-DF2, 0.50 (55%) in r²SCAN+rVV10, 0.35 (39%) in optB88-vdW and 0.16 (18%) in RPBE. On average rev-vdW-DF2 put the 7 from the gas 0.56 eV (77%) too low, the 5 splittings on the surface 0.29 eV (31%) too low and the 3 recombinations 0.28 eV (22%) too high. In rev-vdW-DF2, 29 differences between them of over 0.2 eV (0.87 on average) were 58% off, and 86% had the right sign. So rev-vdW-DF2 missed our pass mark (0.2 eV and 25%, with differences under 50% off and 85% right in sign). RPBE met it. Trends between faces are barely tested. No measured case had a halogen, a precursor or a large ligand, or was on Mo or a silicide.", "A random 162 steps were searched again on PET-MAD alone, about three times as hard and from another seed. In rev-vdW-DF2 its top was over 0.1 eV lower (about 14% of a typical barrier) in 24, and that much higher in 11. Only 10 of the lower ones were converged saddles that lead to the products, and those were at most 0.5 eV lower.", "As a test of the program alone, VASP made r²SCAN+rVV10 single points on the same structures for 1099 steps of smaller fragments without spin. Its barriers differed from our DFT code's by a mean 0.004 eV (0.6% of their mean size), and by at most 0.03."], "outcome": "The top is a saddle that was converged on DFT's forces, with a negative curvature along its mode. DFT relaxations from its two sides gave the structures before and after it. Those could stop at 0.05 eV/Å, so either may be a shelf and no true minimum.", "top_above_the_reactants_eV": {"rev-vdW-DF2": 0.44, "r²SCAN+rVV10": 0.55, "optB88-vdW": 0.38, "RPBE": 0.1, "range": "0.45 eV, 122% of their mean size (0.17 eV without RPBE)"}, "reaction_energy_eV": {"rev-vdW-DF2": -0.39, "r²SCAN+rVV10": -0.33, "optB88-vdW": -0.39, "RPBE": -1.02, "range": "0.69 eV, 130% of their mean size (0.06 eV without RPBE)", "signs": "agree"}, "rates": {"about": "By transition-state theory, at kT/h over the highest in free energy of the top and the two sides, with no tunnelling, diffusion or count of equivalent paths. Where two fragments meet, a constant is per site, and is to be multiplied by both coverages. The adsorbate's atoms vibrate harmonically on a rigid slab, with imaginary modes and those under 50 cm⁻¹ raised to that, which understates the entropy of what is loosely bound.", "°C": [200, 300, 400], "forward": {"rev-vdW-DF2_zero_point_change_to_the_top_eV": -0.03, "rev-vdW-DF2_prefactor_over_the_top_at_300_°C_per_s": "1.5e+13", "log10_rate_constant_per_s": {"rev-vdW-DF2": [8.8, 9.6, 10.2], "r²SCAN+rVV10": [7.6, 8.6, 9.4], "optB88-vdW": [9.4, 10.1, 10.6], "RPBE": [12.4, 12.6, 12.7], "range": [4.8, 4.0, 3.3], "range_without_RPBE": [1.8, 1.5, 1.2]}}, "backward": {"rev-vdW-DF2_zero_point_change_to_the_top_eV": -0.02, "rev-vdW-DF2_prefactor_over_the_top_at_300_°C_per_s": "1.9e+12", "log10_rate_constant_per_s": {"rev-vdW-DF2": [3.6, 5.1, 6.2], "r²SCAN+rVV10": [3.1, 4.7, 5.9], "optB88-vdW": [4.2, 5.7, 6.7], "RPBE": [0.6, 2.6, 4.1], "range": [3.6, 3.1, 2.6], "range_without_RPBE": [1.1, 1.0, 0.8]}}}, "in_rev-vdW-DF2": {"apart": {"hfac*": "O to 1 Ir; C to 1 Ir (×3); O to 2 Ir", "CHC(CF3)O*": "C to 2 Ir; O to 1 Ir", "CF3CO*": "O to 1 Ir; C to 1 Ir"}, "along_the_path": {"before": {"eV_against_the_top_on_the_structures_mesh": -0.38, "parting_C3–C5_Å": 1.57, "bonded": "O to 1 Ir (×2); C to 1 Ir (×2)"}, "top": {"eV_against_the_top_on_the_structures_mesh": 0.0, "parting_C3–C5_Å": 2.14, "bonded": "O to 1 Ir (×2); C to 1 Ir (×2)"}, "after": {"eV_against_the_top_on_the_structures_mesh": -0.8, "parting_C3–C5_Å": 3.82, "bonded": "O to 1 Ir (×2); C to 2 Ir; C to 1 Ir"}}, "at_the_top": {"bonds_to_the_slab_Å": {"O1–Ir(s)": [2.05], "C3–Ir(s)": [2.04], "C5–Ir(s)": [2.04], "O6–Ir(s)": [2.08]}, "own_bonds_Å": {"O1–C2": 1.29, "C2–C3": 1.4, "C5–O6": 1.3, "C5–C7": 1.54, "C7–F8": 1.35, "C7–F9": 1.35, "C7–F10": 1.36, "C2–C11": 1.54, "C11–F12": 1.35, "C11–F13": 1.34, "C11–F14": 1.36}, "bader_charge_e": -0.89, "bader_charges_e": {"O1": -1.01, "C2": 0.73, "C3": -0.17, "C5": 0.63, "O6": -0.99, "C7": 1.78, "F8": -0.62, "F9": -0.64, "F10": -0.62, "C11": 1.78, "F12": -0.62, "F13": -0.61, "F14": -0.61}, "work_function_eV": {"clean": 5.75, "with_it": 6.01}, "d_band_centre_of_the_bonded_atoms_when_clean_eV": -2.13, "largest_move_of_a_slab_atom_Å": 0.15, "wavenumbers_cm-1": "321i 36 40 62 69 72 86 130 165 172 201 205 237 273 311 351 411 446 484 493 497 538 560 568 633 680 698 704 820 871 892 1060 1072 1083 1118 1138 1156 1173 1237 1331 1409 3066", "structure_Å": "O1 0.00 0.00 2.09; C2 -0.55 1.00 2.69; C3 -0.85 2.23 2.10; H4 -1.31 2.98 2.75; C5 1.07 3.16 2.00; O6 0.64 4.38 2.03; C7 1.89 2.80 3.26; F8 1.21 3.09 4.39; F9 2.23 1.49 3.29; F10 3.03 3.52 3.26; C11 -0.93 0.68 4.14; F12 -1.34 1.77 4.82; F13 0.09 0.11 4.82; F14 -1.96 -0.21 4.13; Ir(s) 0.18 0.02 0.05; Ir(s) -1.21 2.40 0.09; Ir(s) 1.56 2.46 0.14; Ir(s) 0.19 4.82 0.05"}}, "notes": ["Whatever has over nine atoms other than H is in a wider cell than the rest. Each energy is taken against its own cell's clean slab."], "run_times": ["a search for a fragment's poses with the learned potential PET-MAD (164 atoms): 2,078 s on 16 vCPUs (Intel Xeon).", "a search for a step's saddles with the learned potential PET-MAD (164 atoms): 1,805 s on 16 vCPUs (Intel Xeon).", "rev-vdW-DF2 search for a saddle and its ends in our DFT code, with the learned potential PET-MAD choosing the steps (164 atoms): 3,640 s on 16 vCPUs (Intel Xeon).", "rev-vdW-DF2 relaxation of a slab in our DFT code (150 atoms): 177 s on 16 vCPUs (AMD EPYC).", "a run of our DFT code that needed more memory, 2 runs (150 to 164 atoms): 260 to 308 s each on 16 vCPUs (AMD EPYC).", "rev-vdW-DF2 single point on a slab in our DFT code, with a search for lower electronic states, 2 runs (150 to 164 atoms): 819 to 962 s each on 32 vCPUs (AMD EPYC).", "r²SCAN+rVV10 single point on a slab in our DFT code, with a search for lower electronic states, 2 runs (150 to 164 atoms): 475 to 2,298 s each on 16 vCPUs (AMD EPYC, Intel Xeon).", "optB88-vdW single point on a slab in our DFT code, with a search for lower electronic states, 2 runs (150 to 164 atoms): 189 to 714 s each on 16 vCPUs (AMD EPYC, Intel Xeon).", "RPBE single point on a slab in our DFT code, with a search for lower electronic states, 2 runs (150 to 164 atoms): 123 to 347 s each on 16 vCPUs (AMD EPYC, Intel Xeon).", "rev-vdW-DF2 single point on a slab in our DFT code, with a search for lower electronic states (150 atoms): 111 s on 16 vCPUs (AMD EPYC).", "searches for saddles and their ends with a learned potential, and not DFT (164 atoms): 20 s on one shared H100.", "rev-vdW-DF2 force constants of an adsorbate by finite differences in our DFT code, 3 runs (164 atoms): 1,617 to 5,254 s each on 16 vCPUs (AMD EPYC, Intel Xeon)."]}